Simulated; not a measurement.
{"formula": "Mn2ZrF8", "space_group": "I-4", "property": "magnetic ordering temperature, exchange couplings and magnons", "method": {"name": "r²SCAN+U (U = 1.7 eV on Mn) fit to collinear orders' energies, with a classical Monte Carlo", "program": "The DFT code and UppASD 6.0.2", "known_error": "On oxides and fluorides with a U it was mostly too low, and came within a quarter of the measured ordering temperature for 7 of 9 in our first test but only 1 of 11 in a second, where it gave 0.1 to 2 times the measured one, and it was far too high for a ferromagnetic iodide."}, "notes": ["The couplings are from the energies of collinear orders, with the relaxed crystal held. 16 runs were made, in cells of up to 22 atoms. The k-meshes have 40 to 75 points.", "The magnons are from linear spin-wave theory without anisotropy.", "The Curie–Weiss temperature is much rougher than an ordering temperature, and can have the wrong sign where couplings compete.", "A coupling's neighbours are the number of such pairs that an atom of its first site has, on average.", "With the same couplings, quantum spins S would have mean-field and Curie–Weiss temperatures (S + 1)/S times as large as these classical ones.", "With a U the couplings and magnons may still be too strong. Classical spins order too low, which can hide that in the temperature.", "The remaining notes are on the crystal's structure and ground state.", "In our tests on five chlorides and bromides, the gap in r²SCAN with a U was up to 1.5 eV too narrow. We have tested no fluoride, whose gap may be several eV too narrow.", "r²SCAN+U can choose the wrong magnetic order, or give one to a crystal that really has none."], "values": {"neel_temperature_K": 10, "mean_field_temperature_K": 18, "curie_weiss_temperature_K": -21, "model_keeps_the_order": true, "magnon_bandwidth_meV": 2.0, "fastest_magnon_speed_km_per_s": 0.64, "slowest_magnon_speed_km_per_s": 0.33, "mean_spins_with_what_they_induce_μB": {"Mn": 5.0}, "chief_couplings": [{"pair": "Mn–Mn", "distance_Å": 3.85, "neighbours": 1, "spins": "parallel", "J_meV": 0.13}, {"pair": "Mn–Mn", "distance_Å": 3.87, "neighbours": 4, "spins": "opposed", "J_meV": -1.24}, {"pair": "Mn–Mn", "distance_Å": 5.0, "neighbours": 4, "spins": "parallel", "J_meV": -0.02}, {"pair": "Mn–Mn", "distance_Å": 6.31, "neighbours": 4, "spins": "parallel", "J_meV": 0.01}, {"pair": "Mn–Mn", "distance_Å": 6.48, "neighbours": 4, "spins": "opposed", "J_meV": -0.02}, {"pair": "Mn–Mn", "distance_Å": 6.48, "neighbours": 4, "spins": "opposed", "J_meV": 0.0}, {"pair": "Mn–Mn", "distance_Å": 7.02, "neighbours": 1, "spins": "parallel", "J_meV": -0.03}, {"pair": "Mn–Mn", "distance_Å": 7.07, "neighbours": 2, "spins": "parallel", "J_meV": -0.17}]}, "structure": {"cell": {"a": 4.996, "c": 10.87}, "sites": [["Mn", "4e", 0, 0, 0.3229], ["Zr", "2a", 0, 0, 0], ["F", "8g", 0.182, 0.189, 0.1682], ["F", "8g", 0.2241, 0.7627, 0.5612]], "relaxed_in": "r²SCAN+U (U = 1.7 eV on Mn)", "starting_structure": "a calculated one from the Open Quantum Materials Database"}, "ground_state": {"method": "r²SCAN+U", "program": "dft", "energy_above_hull_meV_per_atom": 0, "magnetic_order": "antiferromagnetic"}, "notes_on_the_results": {"notes": ["They are fitted to E = −Σ J e·e over pairs of unit vectors, so a positive J favours parallel spins. There are 9 couplings, out to 7.1 Å, which take in those of longer bonds. The fit has no separate term for one bond within that reach, at 7.07 Å, so its coupling is either missing or taken in by others. The fit misses the energies by 0.00 meV per spin, where those energies span 5.1 meV per spin.", "All of one atom's couplings add up to: Mn +4.75 meV. In such a sum each counts as positive where it favours this order. In the model, parallel spins lie 5.0 meV per spin above this order, with the structure held.", "In the model this order is stable against every small turn, so no spiral, canting or other order lies lower.", "The remaining notes are on the crystal's structure and ground state.", "The crystal's structure is within 0.1 Å of space group I-42m."]}, "run_times": {"this_property": ["r²SCAN+U single point, 5 runs (75 k-points, spin-polarised): from 9 s (11 atoms) to 27 s (22 atoms) on 4 vCPUs (AMD EPYC), summing to 97 s.", "r²SCAN+U single point, 11 runs (22 atoms, spin-polarised): from 11 s (45 k-points) to 21 s (75 k-points) on 16 vCPUs (AMD EPYC), summing to 2.6 min.", "UppASD, classical Heisenberg Monte Carlo temperature scan with the model's ground state and spin waves (4 spins and 48 couplings per cell, supercells of some thousands of spins): 33 s on 16 vCPUs (AMD EPYC).", "Together these used 57 vCPU-minutes."]}}